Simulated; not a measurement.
{"formula": "Mg2Pd9Sn", "space_group": "P4/mmm", "property": "Mössbauer parameters", "of": {"nucleus": "119Sn"}, "method": {"name": "r²SCAN", "program": "dft", "known_error": "In our tests its isomer shifts missed 27 measured ones by 0.12 mm/s on average, and its splittings were typically a quarter off, and too large for tin(II)."}, "notes": ["The parameters are for atoms at rest. Velocities are for the γ ray of 23.87 keV. The splitting has the sign of eQVzz, for the excited level's tabulated quadrupole moment Q of −132 mb (Stone, IAEA, INDC(NDS)-0833, 2021).", "The isomer shift is against CaSnO₃ or SnO₂, from the density at the nucleus by a straight line that is fitted to the measured shifts of 27 sites. How well it ranks similar crystals hasn't been tested.", "Spin–orbit coupling is left out, which can move the gradients at and beside Sn. In our tests it moved some heavy elements' by next to nothing, and Bi's in Bi₂Se₃ by over half."], "structure": {"cell": {"a": 3.975, "c": 11.756}, "sites": [["Mg", "2g", 0, 0, 0.3357], ["Pd", "1c", 0.5, 0.5, 0], ["Pd", "2e", 0, 0.5, 0.5], ["Pd", "2h", 0.5, 0.5, 0.3353], ["Pd", "4i", 0, 0.5, 0.1692], ["Sn", "1a", 0, 0, 0]], "relaxed_in": "r²SCAN", "starting_structure": "a calculated one from the Alexandria database"}, "values": {"sites": {"Sn": {"isomer_shift_mm_per_s": 1.68, "quadrupole_splitting_mm_per_s": 0.09, "Vzz_1e21_V_per_m2": -1.13, "asymmetry": 0, "Vzz_axis": "along c"}}}, "ground_state": {"method": "r²SCAN", "program": "dft", "energy_above_hull_meV_per_atom": 15, "magnetic_order": "none"}, "notes_on_the_results": {"notes": ["By Löwdin's projections, Sn's valence shell holds 1.43 s and 2.51 p electrons, of which the p orbital along the axis of Vzz holds 0.87 electrons, and the two across it 0.82 each on average. These counts move charge from anions to cations, so they compare only between sites with like neighbours, and to about 0.03 electron. In our tests an imbalance of under 0.2 electron followed the gradient poorly. In a few test crystals an s electron was worth about +3.6 mm/s of shift, and a p electron −0.4."]}, "run_times": {"this_property": ["r²SCAN single point with electric field gradients (12 atoms, 1,014 k-points): 15 s on 16 vCPUs (AMD EPYC).", "r²SCAN single point with electric field gradients (12 atoms, 486 k-points): 55 s on 4 vCPUs (Intel Xeon).", "r²SCAN single point (12 atoms, 486 k-points): 70 s on 4 vCPUs (Intel Xeon).", "Together these used 12 vCPU-minutes."]}}